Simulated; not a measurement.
{"formula": "SrPd2AsH", "space_group": "Cmcm", "property": "Bader charges", "method": {"name": "r²SCAN, with Bader's analysis of the density", "program": "our DFT code", "known_error": "In our tests on over 100 crystals, our DFT code's and VASP's mean charges of an element differed by 0.01 e in the median, and by about 0.3 e at most, in perchlorates, where our DFT code's match a calculation with all the electrons."}, "notes": ["A Bader charge is not an oxidation state: in a salt it's usually smaller, and in an alloy it also counts how the atoms share the space.", "Our own script averages the atoms' charges, and gives any maximum of the density on a bond between two like atoms of a non-metal or metalloid to those atoms.", "Electrons between the atoms, as in an electride, count as an atom's unless the density has a maximum there."], "structure": {"cell": {"a": 4.108, "b": 11.109, "c": 7.303}, "sites": [["Sr", "4c", 0, 0.4488, 0.25], ["Pd", "8f", 0, 0.1631, 0.0538], ["As", "4c", 0, 0.7287, 0.25], ["H", "4a", 0, 0, 0]], "relaxed_in": "r²SCAN", "starting_structure": "a calculated one from the Alexandria database"}, "values": {"mean_charges_e": {"Sr": 1.43, "Pd": -0.35, "As": -0.37, "H": -0.36}, "mean_basin_volumes_Å3": {"Sr": 18.0, "Pd": 19.8, "As": 19.1, "H": 6.6}}, "ground_state": {"method": "r²SCAN", "program": "our DFT code", "energy_above_hull_meV_per_atom": 0, "magnetic_order": "none"}, "run_times": {"this_property": ["Our DFT code, r²SCAN single point with Bader charges (10 atoms, 540 k-points): 41 s on 4 vCPUs (Intel Xeon)."]}}